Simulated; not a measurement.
{"formula": "SrCaMnTiO6", "space_group": "P4mm", "property": "band gap and magnetic moments under pressure", "method": {"name": "r²SCAN+U (U = 1.7 eV on Mn and 1.4 eV on Ti), from cells of slightly less and more volume with the shape and atoms relaxed, at 0 K", "program": "dft", "known_error": "In our tests of r²SCAN on nine mostly stiff crystals without moments, the gap's dE/d ln V was on average 1.0 eV from the measured one and its dE/dP 7 meV per GPa, though a soft crystal's error per GPa can be many times that, and those tests say nothing of a magnet's slopes."}, "notes": ["The remaining notes are on the crystal's structure and ground state.", "In our tests on oxides, the gap in r²SCAN with a U missed measured ones by 0.5 eV on average, and was about as often too wide as too narrow.", "r²SCAN+U can choose the wrong magnetic order, or give one to a crystal that really has none."], "caution": "The crystal's structure or ground state is in some doubt; see the notes after the results.", "values": {"gap_slope_with_pressure_meV_per_GPa": 24.5, "gap_slope_with_log_volume_eV": -4.5, "least_direct_gap_slope_with_log_volume_eV": -4.51, "log_moment_slope_with_log_volume": 0.4, "hydrostatic_bulk_modulus_GPa": 183}, "structure": {"cell": {"a": 3.828, "c": 7.648}, "sites": [["Sr", "1a", 0, 0, 0], ["Ca", "1a", 0, 0, 0.4844], ["Mn", "1b", 0.5, 0.5, 0.2483], ["Ti", "1b", 0.5, 0.5, 0.7403], ["O", "1b", 0.5, 0.5, 0.0047], ["O", "1b", 0.5, 0.5, 0.4922], ["O", "2c", 0.5, 0, 0.2566], ["O", "2c", 0.5, 0, 0.7441]], "relaxed_in": "r²SCAN+U (U = 1.7 eV on Mn and 1.4 eV on Ti)", "starting_structure": "a calculated one from the Materials Project"}, "ground_state": {"method": "r²SCAN+U", "program": "dft", "energy_above_hull_meV_per_atom": 42, "band_gap_eV": 0.71, "magnetic_order": "antiferromagnetic"}, "notes_on_the_results": {"notes": ["With 2% less and more volume (steps of 0.02 in ln V), and the shape and atoms relaxed, in the same magnetic order, the pressure changes by +3.90 and −3.44 GPa, which is a bulk modulus of 183 GPa. Each 1% of volume changes a by 0.31% and c by 0.38%.", "The r²SCAN+U gap changes by +94 meV when squeezed and by −86 meV when stretched, so dE/d ln V is −4.50 eV and dE/dP is 24.5 meV per GPa.", "The gap stays direct, so the least direct gap has nearly the same slope.", "The integral of the spin density's size, which is 0.32 μB per atom, changes by −0.79% when squeezed and by +0.82% when stretched, so d ln m/d ln V is 0.40.", "The remaining notes are on the crystal's structure and ground state.", "Another structure of this formula, one from the Materials Project in space group P2_1, lies 31 meV per atom below the crystal."]}, "run_times": {"this_property": ["r²SCAN+U relaxation in a fixed cell, 7 runs (20 atoms, 200 k-points, spin-polarised): from 14 s (2 steps) to 32 s (7 steps) on 16 vCPUs (AMD EPYC), summing to 2.5 min.", "r²SCAN+U single point with band energies, 3 runs (20 atoms, 200 k-points, bands at 29 k-points, spin-polarised): 10 to 24 s each on 16 vCPUs, summing to 44 s.", "Together these used 52 vCPU-minutes."]}}